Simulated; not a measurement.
{"formula": "Nd2SiO4Se", "space_group": "Pbcm", "property": "effective masses", "method": {"name": "r²SCAN without spin–orbit coupling or phonons, as the bare bands' conductivity masses, averaged over each edge's carriers at 300 K", "program": "Our DFT code and BoltzTraP2 26.3.1", "known_error": "We have no test with 4f electrons in the core, and in our tests against HSE06 with spin–orbit coupling, r²SCAN's mean masses were 8% off for the electrons of 12 semiconductors and 13% off for the holes of nine, which were mostly too light."}, "notes": ["A carrier's mass is the harmonic mean over directions.", "The distance to the next band is the least at one k-point, among the states within 0.1 eV of the edge.", "Real 4f levels, which are left out, can lie within the gap, and then take the place of a band edge.", "Values are capped at 50 mₑ. A heavier mass is only rough, and the interpolation's noise can make it far too light.", "Coordinates of k are in the reciprocal axes of the conventional cell.", "The remaining notes are on the crystal's structure and ground state.", "Nd is calculated as trivalent, with its 4f electrons held in the core, so their moment and levels are left out. Its PAW file is pslibrary's, regenerated with an added f projector that was set by agreement with VASP.", "The gap in r²SCAN is usually too narrow, but the 4f levels that are left out, above all Pr's and Tb's, can really lie inside a wide gap, and make the real one narrower still."], "structure": {"cell": {"a": 6.204, "b": 7.197, "c": 11.054}, "sites": [["Nd", "4c", 0.1079, 0.25, 0], ["Nd", "4d", 0.3718, 0.5352, 0.25], ["Si", "4c", 0.612, 0.25, 0], ["O", "8e", 0.2309, 0.5753, 0.0324], ["O", "8e", 0.4511, 0.2341, 0.6173], ["Se", "4d", 0.0781, 0.8895, 0.25]], "relaxed_in": "r²SCAN", "starting_structure": "a calculated one from the Materials Project"}, "values": {"electron_mass_mₑ": 1.4, "electron_masses_by_direction_mₑ": {"along a": 0.89, "along c": 1.4, "along b": 2.6}, "electron_density_of_states_mass_mₑ": 2.0, "effective_density_of_conduction_states_at_300_K_per_cm3": 7.3e+19, "conduction_bottom_at": "zone-boundary point k = (0.5, 0, 0)", "distance_to_the_next_conduction_band_eV": 0.04, "hole_mass_mₑ": 1.0, "hole_masses_by_direction_mₑ": {"along b": 0.35, "along a": 22, "along c": "over 50"}, "hole_density_of_states_mass_mₑ": 6.0, "effective_density_of_valence_states_at_300_K_per_cm3": 3.7e+20, "valence_top_at": "near k = (0.18, 0, 0)", "distance_to_the_next_valence_band_eV": 0.0}, "ground_state": {"method": "r²SCAN", "program": "our DFT code", "energy_above_hull_meV_per_atom": 0, "magnetic_order_without_4f_moments": "none"}, "notes_on_the_results": {"notes": ["Holes, whose edge lies at a point near k = (0.18, 0, 0): 0.35 mₑ along b, 21.9 along a and 84 along c, with a harmonic mean of 1.03. Their density-of-states mass, with all bands and valleys, is 6.01 mₑ. At the edge's own wavevector, the next band lies 0.02 eV lower. Among the states within 0.1 eV of the edge, that vertical distance falls to zero."]}, "run_times": {"this_property": ["Our DFT code, r²SCAN single point with band energies, 6 runs (32 atoms, 24 k-points): from 19 s (bands at 30 k-points) to 58 s (bands at 254 k-points) on 16 vCPUs (AMD EPYC), summing to 4.5 min.", "Our DFT code, r²SCAN single point with band energies (32 atoms, 24 k-points, bands at 1 k-point): 23 s on 4 vCPUs (AMD EPYC).", "BoltzTraP2, band interpolation and Boltzmann transport (32 atoms, 7 bands, 671 irreducible k-points): 13 s on 4 vCPUs (Intel Xeon).", "Together these used 75 vCPU-minutes."]}}